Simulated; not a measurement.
{"formula": "Ta3AlC2", "space_group": "P6_3/mmc", "property": "thermal expansion", "method": {"name": "the quasi-harmonic approximation to first order (Grüneisen's relation), by finite displacements in r²SCAN", "program": "The DFT code for the forces and stresses, with our own scripts for the phonons and their sums", "known_error": "In our test of r²SCAN on 24 metals, mostly elements, the mean coefficient near 300 K was typically 10% from the measured one, and nine in ten were within 27%, while along an axis r²SCAN and PBEsol differed by up to 7 × 10⁻⁶/K in seven metals, and by 17 in a layered one."}, "notes": ["The phonons are frozen waves at 2 special wavevectors, in supercells of up to 48 atoms, with the crystal pulled and pushed by up to 0.8%.", "The modes and the stiffness are kept as at 0 K, so above 300 K a real crystal's coefficient usually rises further than these do.", "The full quasi-harmonic approximation, which lets the crystal soften as it swells and here, as a simplification, takes each frequency as a straight line in the strain, is no surer than the first order.", "In our test, a finer set of wavevectors typically moved the Grüneisen parameter of a group of modes by under 0.1, but by up to 0.4, and its mean frequency by up to 6%.", "The listed modes are at the volume of 0 K, and their Grüneisen parameters are for pressure from all sides. A single mode's is less sure than a group's, above all at a low frequency.", "In a metal the axes are much less sure than their mean.", "Left out are defects, melting and other changes of phase, and any anharmonicity beyond the modes' shift with strain.", "A mean coefficient is over the directions, and at one temperature unless a range is named. The bulk moduli are Reuss's bound. Those at 0 and 300 K are the static lattice's at those temperatures' volumes, so they have only the softening that comes from swelling. The modes are grouped by frequency, and their Grüneisen parameters are weighted by heat capacity. Those, the thermal pressures and any compliances are at the volume of 0 K with zero-point motion, and the mean coefficient is the thermal pressure over three times the modulus there.", "Wavevectors q are in the reciprocal axes of the conventional cell.", "The values leave out spin–orbit coupling."], "structure": {"cell": {"a": 3.088, "c": 19.189}, "sites": [["Ta", "2a", 0, 0, 0], ["Ta", "4f", "1/3", "2/3", 0.1342], ["Al", "2b", 0, 0, 0.25], ["C", "4f", "1/3", "2/3", 0.5682]], "relaxed_in": "r²SCAN", "starting_structure": "a measured one from the Crystallography Open Database"}, "values": {"mean_linear_expansion_at_300_K_1e-6_per_K": 5.7, "expansion_by_axis_at_300_K_1e-6_per_K": {"a": 6.5, "b": 6.5, "c": 4.1}, "thermal_pressure_by_axis_at_300_K_MPa_per_K": {"a": 4.3, "b": 4.3, "c": 3.4}, "compliances_at_0_K_per_TPa": {"S11 + S12": 2.05, "S13": -0.71, "S33": 3.05}, "mean_linear_expansion_by_temperature_1e-6_per_K": {"100 K": 2.9, "200 K": 4.8, "300 K": 5.7, "400 K": 6.2, "500 K": 6.5, "700 K": 6.8, "1000 K": 7.1, "1300 K": 7.2}, "mean_linear_expansion_from_300_to_1000_K_1e-6_per_K": 6.7, "fully_quasi_harmonic_expansion_at_300_K_1e-6_per_K": 5.8, "electrons_part_of_expansion_1e-6_per_K": 0.1, "mean_gruneisen_parameter_at_300_K": 1.62, "mean_frequency_by_third_of_the_modes_cm-1": {"lowest": 134, "middle": 226, "highest": 648}, "gruneisen_parameter_by_third_of_the_modes": {"lowest": 1.5, "middle": 1.9, "highest": 1.3}, "part_of_mean_expansion_by_third_of_the_modes_1e-6_per_K": {"lowest": 2.1, "middle": 2.6, "highest": 0.9}, "thermal_pressure_at_300_K_MPa_per_K": 4.0, "zero_point_swelling_percent_of_volume": 0.48, "volume_at_300_K_Å3_per_atom": 13.31, "density_at_300_K_g_per_cm3": 12.35, "static_bulk_modulus_GPa": 236, "bulk_modulus_at_0_K_GPa": 232, "bulk_modulus_at_300_K_GPa": 229, "heat_capacity_at_constant_pressure_at_300_K_J_per_K_mol_atoms": 19.7, "specific_heat_at_300_K_J_per_g_K": 0.199, "electrons_part_of_heat_capacity_J_per_K_mol_atoms": 0.1, "calculated_wavevectors": [{"at": "q = (1/4, 0, 1/2)", "percent_of_zone": 50.0, "modes_as_cm-1_and_gruneisen_parameter": [[97, 1.3], [97, 1.3], [106, 1.1], [106, 1.1], [121, 1.7], [121, 1.7], [134, 1.4], [134, 1.4], [139, 1.5], [139, 1.5], [148, 1.6], [148, 1.6], [152, 1.7], [152, 1.7], [170, 1.35], [170, 1.35], [180, 1.46], [180, 1.46], [190, 2.52], [190, 2.52], [248, 2.15], [248, 2.15], [347, 2.57], [347, 2.57], [596, 1.29], [596, 1.29], [627, 1.31], [627, 1.31], [636, 1.38], [636, 1.38], [654, 1.2], [654, 1.2], [661, 1.26], [661, 1.26], [680, 1.23], [680, 1.23]]}, {"at": "q = (1/4, 1/4, 1/2)", "percent_of_zone": 50.0, "modes_as_cm-1_and_gruneisen_parameter": [[111, 2.4], [111, 2.4], [137, 0.9], [137, 0.9], [153, 1.6], [153, 1.6], [156, 1.1], [156, 1.1], [157, 1.7], [157, 1.7], [172, 1.4], [172, 1.4], [178, 1.52], [178, 1.52], [186, 1.58], [186, 1.58], [208, 1.64], [208, 1.64], [224, 2.31], [224, 2.31], [262, 2.26], [262, 2.26], [346, 2.5], [346, 2.5], [629, 1.36], [629, 1.36], [630, 1.34], [630, 1.34], [644, 1.29], [644, 1.29], [657, 1.21], [657, 1.21], [676, 1.19], [676, 1.19], [691, 1.22], [691, 1.22]]}]}, "measured": ["Measured: density 12.2 g/cm³ (theoretical density from lattice parameters).", "Measured: volume 13.18 Å³/atom (293 K, diffraction).", "Measured: volume 13.32 Å³/atom (293 K, diffraction)."], "ground_state": {"method": "r²SCAN", "program": "dft", "energy_above_hull_meV_per_atom": 0, "magnetic_order": "none"}, "notes_on_the_results": {"notes": ["The wavevectors were chosen by the learned potentials PET-OMAD and PET-MAD, which give 6.6 and 10.8 × 10⁻⁶/K for the mean coefficient, on structures that the potentials relaxed and DFT didn't. In our tests such a set typically missed a denser one's mean coefficient by 1%, and one time in ten by 4%, and an axis by three times as much.", "No mode at these wavevectors has a negative Grüneisen parameter.", "In DFT the crystal has no imaginary mode at the wavevectors that were calculated for these numbers, near the volume that zero-point motion gives it. The electrons are smeared by 0.25 eV, which can hide an instability that comes from states near the Fermi level. The crystal is stable throughout the zone in the learned potentials PET-OMAD, PET-MAD and PET-OMat, on structures that the potentials relaxed and DFT didn't.", "A separate calculation of its harmonic spectrum, by frozen waves, found no imaginary mode at its own wavevectors."]}, "run_times": {"this_property": ["The learned potential PET-OMAD, relaxation, and quasi-harmonic phonons in supercells (12-atom unit cell): 2.7 min on 4 vCPUs (Intel Xeon).", "The learned potential PET-MAD, relaxation, and quasi-harmonic phonons in supercells (12-atom unit cell): 3.9 min on 4 vCPUs (Intel Xeon).", "The learned potential PET-OMat, relaxation, and quasi-harmonic phonons in supercells (12-atom unit cell): 2.6 min on 4 vCPUs (Intel Xeon).", "r²SCAN single point, 14 runs (12 atoms, 588 k-points): 16 to 40 s each on 4 vCPUs, summing to 6.2 min.", "r²SCAN single point, 44 runs (48 atoms): from 47 s (48 k-points, 533 eV cutoff) to 1.8 min (54 k-points) on 16 vCPUs (AMD EPYC), summing to 50 min.", "Together these used 14 vCPU-hours."]}}